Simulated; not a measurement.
{"formula": "Ba6Zn2P", "space_group": "P2_1/c", "property": "relaxed structure and formation energy", "method": {"name": "r²SCAN", "program": "dft", "known_error": "On alloys and other crystals with few anions or none in our tests, it missed measured formation enthalpies by 0.05 eV per atom and volumes by 1.5% on average. Its competing phases and elements may have used any of our builds. Put on one zero, their energies agreed within 0.13 meV per atom in nine of ten, but about one magnetic run in fifty ended in another state."}, "notes": ["A learned potential took the relaxation's first steps, and DFT finished it. No distortion of lower symmetry was looked for, except any that an order of spins or orbitals brings, so the crystal may be unstable against one.", "The hull is built from a list of measured and predicted phases of these elements, in the same method. Most of those were relaxed by a learned potential and then loosely by DFT, which in a few left the potential's cell as it was.", "The states at the Fermi level are averaged over about 0.1 eV.", "A label such as Ba1 counts that element's sites, in the structure's order.", "The formation energy is relative to bcc Ba, hcp Zn and black P (measured enthalpies usually start from red P or else from white P, which lies higher).", "Our list of phases has no other structure of this formula, so none was compared."], "caution": "Some of these results are doubtful; see the notes after them.", "values": {"formation_energy_eV_per_atom": -0.387, "energy_above_hull_meV_per_atom": 59, "cohesive_energy_eV_per_atom": 2.45, "band_gap_eV": 0.0, "states_at_fermi_level_per_eV_per_atom": 0.69, "unenhanced_sommerfeld_coefficient_mJ_per_K2_per_mol_of_atoms": 1.63, "density_g_per_cm3": 3.85, "volume_Å3_per_atom": 47.24, "magnetic_order": "ferrimagnetic", "kind_of_order_is_decided_in_this_method": true, "net_moment_μB_per_formula_unit": 0.74, "dimensions_of_bonding": 3, "is_polar": false, "nearest_neighbours_Å": {"Ba–P": 3.12, "Ba–Zn": 3.49}, "neighbours": {"Ba1": "1 P at 3.12 Å and 2 Zn at 3.50 and 3.52 Å", "Ba2": "1 P at 3.15 Å and 2 Zn at 3.54 and 3.63 Å", "Ba3": "1 P at 3.12 Å and 3 Zn (1 at 3.49, 1 at 3.62 and 1 at 4.25 Å)", "Zn": "7 Ba (6 at 3.49 to 3.63 and 1 at 4.25 Å)", "P": "6 Ba (4 at 3.12 and 2 at 3.15 Å) [PBa₆ octahedron]"}, "lowest_mixture_of_other_formulas": [{"formula": "Ba2Zn", "space_group": "I4/mmm", "share_of_atoms": 0.667, "formation_energy_eV_per_atom": -0.149, "structure_is_from": "the Materials Project"}, {"formula": "Ba5P3", "space_group": "P6_3/mcm", "share_of_atoms": 0.296, "formation_energy_eV_per_atom": -1.168, "structure_is_by_analogy": true}, {"formula": "Ba", "share_of_atoms": 0.037}], "energy_above_that_mixture_meV_per_atom": 59}, "structure": {"cell": {"a": 7.983, "b": 8.819, "c": 14.319, "beta": 122.48}, "sites": [["Ba", "4e", 0.1064, 0.0437, 0.2422], ["Ba", "4e", 0.2406, 0.6943, 0.0675], ["Ba", "4e", 0.381, 0.1853, 0.0669], ["Zn", "4e", 0.3031, 0.0966, 0.7544], ["P", "2a", 0, 0, 0]], "relaxed_in": "r²SCAN", "before_relaxation": {"source": "a calculated one from the Alexandria database", "space_group": "P2_1/c", "cell": {"a": 7.954, "b": 8.912, "c": 14.357, "beta": 123.23}, "sites": [["Ba", "4e", 0.1039, 0.0439, 0.2422], ["Ba", "4e", 0.2277, 0.6906, 0.0628], ["Ba", "4e", 0.3901, 0.1791, 0.0695], ["Zn", "4e", 0.2967, 0.1047, 0.7481], ["P", "2a", 0, 0, 0]]}}, "notes_on_the_results": {"notes": ["Only some starts reach its moments, and DFT often gives such a metal moments that the real one lacks, so this one's may not be real.", "In its magnetic order, a distortion shifts atoms by up to 0.02 Å, which is averaged out in the structure that is given."]}, "run_times": {"relaxation_and_ground_state": ["The learned potential PET-MAD, first guess at the structure, which DFT may not use (18 atoms): 18 s on 4 vCPUs (AMD EPYC).", "r²SCAN single point (18 atoms, 12 k-points, spin-polarised): 40 s on 4 vCPUs (AMD EPYC).", "r²SCAN single point, 12 runs (18 atoms, 60 k-points, light settings): from 24 s to 3.7 min (spin-polarised) on 16 vCPUs, summing to 14 min.", "r²SCAN relaxation, 11 runs (18 atoms): from 26 s (60 k-points, 6 steps) to 15 min (60 k-points, spin-polarised, 7 steps) on 16 vCPUs, summing to 40 min.", "r²SCAN single point with band energies (18 atoms, 120 k-points, bands at 113 k-points, spin-polarised): 4.1 min on 16 vCPUs (AMD EPYC).", "Together these used 16 vCPU-hours."]}}